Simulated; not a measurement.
{"material": "R-3c LaCuO₃(01-12) on R-3m Sb(0001)", "family": "joints between two conductors", "design": {"substrate": "Sb", "film": "LaCuO3", "fit": 1}, "method": "One abrupt interface between two stoichiometric slabs in vacuum, at 0 K, with the film strained to the substrate. Indices are on the axes of each space group's standard setting. Each crystal was relaxed beforehand in r²SCAN+rVV10 in VASP. The learned potential PET-MAD ranked its faces and endings, and with D3 chose the arrangement, and but for magnetic metals and some other magnets set the film's thinning and inner displacements and each slab's far face, which DFT holds as they are. r²SCAN+rVV10 in our DFT code (PAW, 480 eV, dipole correction) relaxed up to 6 Å on each side of the interface, and the same atoms of each slab alone, for up to three pairs of endings. The values are those of the pair with the highest work of separation less the cost of its two cuts, which is the potential's less what the bare slabs gain in DFT.", "check_against_measurements": {"summary": "The works were compared with published values for 30 pairs. The 6 pairs of solid elements, whose values rest on estimated surface energies, were 0.27 J/m² off (root mean square), but the 24 of a metal on a carbide, nitride or boride, mostly measured as liquid drops and then raised by 28% (the median by which the solid metals' calculated surface energies exceed their liquids' measured surface tensions), were 1.3 J/m² too high on average, and their differences hardly beat predicting none (1.15 against 1.26 J/m²). The work functions of 41 faces, nearly all of elements, were 0.31 eV off, and 0.11 eV too low on average. Works between other compounds, and the distance, are unchecked. About a fifth of the library was added after this comparison: most of its magnets, ordered alloys and semimetals, every crystal of over 24 atoms, and those with Pr, Nd or a noble gas.", "properties": {"work of separation": {"bar": "missed, with an error in a change of 1.18 J/m², against a bar of 0.45 and 1.44 for predicting no change", "least_change_taken_as_resolved": "1.45 J/m²"}, "contact potential": {"bar": "missed, with an error in a change of 0.41 eV, against a bar of 0.30 and 0.82 for predicting no change", "least_change_taken_as_resolved": "0.45 eV"}}}, "warnings": ["Nothing tests how far the two crystals would react in time, or whether this interface could be grown. Other faces, endings or oxygen contents can give very different values."], "caution": "Some of these results are doubtful; see the notes after them.", "substrate": {"formula": "Sb", "space_group": "R-3m", "lattice_lengths_A": [4.33, 4.33, 11.337], "face": "(0001)", "cells_in_the_ending": 1, "outer_planes_before_relaxing": "Sb, Sb at 1.5 Å", "bare_work_function_eV": 4.25}, "film": {"formula": "LaCuO3", "space_group": "R-3c", "lattice_lengths_A": [5.47, 5.47, 13.144], "face": "(01-12)", "cells_in_the_ending": 1, "outer_planes_before_relaxing": "Cu₂O₂, O₂ at 0.4 Å, La₂O₂ at 2.1 Å", "on_the_relaxed_bare_face": "each element's outermost atom lies at a depth of 0.0 Å for Cu, 0.2 Å for O and 1.8 Å for La", "note": "The lattice lengths are the unstrained crystal's, and the bare levels the strained film's.", "bare_work_function_eV": 6.33}, "fit": "5 cells of LaCuO₃(01-12) on 9 of Sb(0001), with [2-201] along [10-10], in 146.1 Å² and 222 atoms; the film is strained by +1.5% and −2.5% in the plane and +0.8% along its normal", "values": {"work_of_separation_J_per_m2": 1.97, "shortest_distance_across_A": 1.97, "contact_potential_eV": 2.08}, "standard_errors": {}, "definitions": {"work_of_separation_J_per_m2": "The energy to part the interface into two relaxed slabs, with the film still strained.", "shortest_distance_across_A": "The shortest distance between an atom of the substrate and one of the film.", "contact_potential_eV": "The film's work function less the substrate's, on the bare faces that join."}, "search": ["the learned potential PET-MAD, with D3's dispersion, relaxed 32 placings of 2 pairs of endings, and has a work of separation of 2.15 J/m² for this one", "Sb ends, before relaxing and in one cell of its face, in Sb, Sb at 1.5 Å", "LaCuO₃ ends, before relaxing and in one cell of its face, in Cu₂O₂, O₂ at 0.4 Å, La₂O₂ at 2.1 Å"], "other_endings": ["in the same DFT with LaCuO₃ ending in La₂O₂, Cu₂O₂ at 1.8 Å, O₂ at 2.1 Å, which ranks 1.35 J/m² behind: contact potential −0.92 eV and work of separation 0.62 J/m², with a bare work function of 3.34 eV for LaCuO₃ and O–Sb nearest across (its joined cell's furthest atom, of O, moved 2.15 Å; less sure, for a rearranged joined cell and the start of a reaction or of mixing)"], "bonding": "shortest distance across 1.97 Å (O–Sb, the film's atom first); contacts within 1.17 times their covalent radii and 0.7 Å of both atoms' shortest: O–Sb 14.4 per nm² at 1.97–2.25 Å, Cu–Sb 0.7 per nm² at 2.69 Å", "structure": {"cell_A": [[0.0, 7.499, 0.0], [-19.483, -3.75, 0.0], [0.0, 0.0, 38.4]], "symbols": "Sb Sb Sb Sb Sb Sb Sb Sb Sb Sb Sb Sb Sb Sb Sb Sb Sb Sb Sb Sb Sb Sb Sb Sb Sb Sb Sb Sb Sb Sb Sb Sb Sb Sb Sb Sb Sb Sb Sb Sb Sb Sb Sb Sb Sb Sb Sb Sb Sb Sb Sb Sb Sb Sb Sb Sb Sb Sb Sb Sb Sb Sb Sb Sb Sb Sb Sb Sb Sb Sb Sb Sb La La O O O O Cu Cu O O La La O O O O Cu Cu O O La La O O O O Cu Cu O O La La O O O O Cu Cu O O La La O O O O Cu Cu O O La La O O O O Cu Cu O O La La O O O O Cu Cu O O La La O O O O Cu Cu O O La La O O O O Cu Cu O O La La O O O O Cu Cu O O La La O O O O Cu Cu O O La La O O O O Cu Cu O O La La O O O O Cu Cu O O La La O O O O Cu Cu O O La La O O O O Cu Cu O O", "substrate_atoms": 72, "positions_from_the_learned_potential_A": [[-17.32, 0.01, 6.91], [-15.15, 1.25, 8.41], [-17.31, 2.5, 10.73], [-15.15, 3.75, 12.22], [-15.15, 1.25, 14.48], [-17.27, 2.5, 16.05], [-17.74, 0.17, 18.27], [-15.8, 1.5, 20.06], [-12.99, 0.01, 6.91], [-10.82, 1.25, 8.41], [-12.98, 2.5, 10.73], [-10.82, 3.75, 12.22], [-10.82, 1.25, 14.48], [-12.99, 2.47, 15.96], [-13.49, 0.24, 18.22], [-11.06, 1.32, 19.3], [-15.15, 3.75, 6.91], [-12.99, -2.49, 8.41], [-15.15, -1.25, 10.73], [-12.99, -0.0, 12.22], [-12.99, -2.5, 14.48], [-15.15, -1.3, 16.02], [-14.8, 3.58, 18.09], [-12.89, -2.22, 19.83], [-8.66, 0.01, 6.91], [-6.49, 1.25, 8.41], [-8.65, 2.5, 10.73], [-6.49, 3.75, 12.22], [-6.49, 1.25, 14.48], [-8.69, 2.52, 16.03], [-8.68, -0.02, 18.29], [-6.31, 1.32, 19.39], [-10.82, 3.75, 6.91], [-8.66, 5.0, 8.41], [-10.82, -1.25, 10.73], [-8.66, -0.0, 12.22], [-8.66, 5.0, 14.48], [-10.85, -1.22, 16.01], [-10.83, 3.88, 18.07], [-8.71, 4.88, 19.84], [-4.33, 0.01, 6.91], [-2.16, 1.25, 8.41], [-4.32, 2.5, 10.73], [-2.16, 3.75, 12.22], [-2.16, 1.25, 14.48], [-4.34, 2.44, 16.0], [-3.93, 0.17, 18.18], [-1.49, 1.55, 19.95], [-6.49, 3.75, 6.91], [-4.33, 5.0, 8.41], [-6.49, -1.25, 10.73], [-4.33, -0.0, 12.22], [-4.33, 5.0, 14.48], [-6.45, -1.22, 16.02], [-6.6, 3.87, 18.07], [-4.65, 5.23, 19.78], [-19.48, -3.74, 6.91], [-17.32, -2.49, 8.41], [-19.48, -1.25, 10.73], [-17.32, -0.0, 12.22], [-17.32, -2.5, 14.48], [-0.03, 2.49, 16.05], [-19.16, 3.77, 18.21], [-16.78, -2.29, 19.52], [-2.16, 3.75, 6.91], [-19.48, 1.25, 8.41], [-2.16, 6.25, 10.73], [-0.0, 7.5, 12.22], [-19.48, 1.25, 14.48], [-2.16, 6.2, 16.03], [-2.56, 3.74, 18.14], [-0.68, 5.18, 19.82], [-12.5, -1.96, 31.05], [-12.3, 1.7, 31.06], [-14.35, -0.47, 31.49], [-10.72, -0.03, 31.47], [-8.58, 0.01, 29.47], [-10.32, 5.43, 29.6], [-14.44, -0.17, 29.35], [-10.52, -0.21, 29.36], [-12.49, -0.38, 29.26], [-10.74, 1.68, 29.18], [-12.5, 1.69, 27.32], [-12.5, -2.07, 27.29], [-10.45, -0.4, 27.4], [-10.67, 3.74, 27.39], [-12.54, 0.01, 25.58], [-10.33, 1.66, 25.6], [-10.6, -0.22, 25.45], [-14.48, -0.21, 25.45], [-8.64, -0.44, 25.28], [-10.84, 5.41, 25.29], [-12.58, -2.13, 23.61], [-12.6, 1.6, 23.52], [-14.34, -0.45, 23.51], [-10.88, -0.09, 23.51], [-8.67, -0.07, 21.95], [-10.12, 5.32, 21.25], [-10.66, 3.46, 21.43], [-10.56, -0.35, 21.56], [-12.51, -0.82, 21.29], [-11.06, 1.57, 21.28], [-0.81, 1.79, 31.05], [-0.61, 5.45, 31.06], [-2.66, 3.28, 31.49], [-18.52, -0.03, 31.47], [-16.38, 0.01, 29.47], [-18.11, -2.07, 29.6], [-2.75, 3.58, 29.35], [-18.32, -0.21, 29.36], [-0.8, 3.37, 29.26], [-18.53, 1.68, 29.18], [-0.81, 5.44, 27.32], [-0.81, 1.68, 27.29], [-18.24, -0.4, 27.4], [-18.47, 3.74, 27.39], [-0.84, 3.77, 25.54], [-18.14, 1.66, 25.58], [-18.38, -0.22, 25.44], [-2.79, 3.54, 25.44], [-16.43, -0.42, 25.34], [-18.64, -2.09, 25.28], [-0.91, 1.66, 23.61], [-0.85, 5.37, 23.57], [-2.62, 3.45, 23.46], [-18.52, -0.13, 23.46], [-16.4, 0.17, 21.55], [-17.74, -2.16, 21.29], [-18.42, 3.5, 21.42], [-18.3, -0.28, 21.42], [-0.75, 3.11, 21.05], [-18.89, 1.61, 21.36], [-16.39, 1.79, 31.05], [-16.2, -2.05, 31.06], [-18.25, 3.28, 31.49], [-14.62, 3.72, 31.47], [-12.48, 3.76, 29.47], [-14.21, 1.68, 29.6], [-18.33, 3.58, 29.35], [-14.42, 3.54, 29.36], [-16.39, 3.37, 29.26], [-14.64, -2.07, 29.18], [-16.39, -2.06, 27.32], [-16.39, 1.68, 27.29], [-14.34, 3.35, 27.4], [-14.57, -0.01, 27.39], [-16.43, 3.76, 25.55], [-14.26, -2.09, 25.66], [-14.48, 3.54, 25.44], [-18.38, 3.55, 25.44], [-12.54, 3.29, 25.31], [-14.73, 1.67, 25.2], [-16.51, 1.68, 23.59], [-16.48, -2.1, 23.6], [-18.25, 3.44, 23.47], [-14.65, 3.81, 23.48], [-12.62, 3.95, 21.36], [-14.29, 1.64, 21.55], [-14.43, -0.33, 21.53], [-14.56, 3.57, 21.49], [-16.49, 3.01, 21.22], [-14.85, -2.09, 20.76], [-8.6, 1.79, 31.05], [-8.41, 5.45, 31.06], [-10.45, 3.28, 31.49], [-6.83, 3.72, 31.47], [-4.69, 3.76, 29.47], [-6.42, 1.68, 29.6], [-10.54, 3.58, 29.35], [-6.63, 3.54, 29.36], [-8.6, 3.37, 29.26], [-6.84, 5.43, 29.18], [-8.6, 5.44, 27.32], [-8.6, 1.68, 27.29], [-6.55, 3.35, 27.4], [-6.78, -0.01, 27.39], [-8.63, 3.77, 25.56], [-6.43, 5.4, 25.61], [-6.69, 3.52, 25.43], [-10.58, 3.54, 25.43], [-4.74, 3.27, 25.29], [-6.96, 1.66, 25.23], [-8.72, 1.65, 23.54], [-8.66, 5.39, 23.51], [-10.5, 3.4, 23.46], [-6.82, 3.69, 23.46], [-4.77, 3.95, 21.37], [-6.31, 1.58, 21.4], [-6.79, -0.35, 21.54], [-6.73, 3.47, 21.44], [-8.68, 3.19, 20.99], [-7.23, 5.33, 21.15], [-4.7, 5.54, 31.05], [-4.51, 1.7, 31.06], [-6.56, -0.47, 31.49], [-2.93, -0.03, 31.47], [-0.79, 0.01, 29.47], [-2.52, 5.43, 29.6], [-6.64, -0.17, 29.35], [-2.73, -0.21, 29.36], [-4.7, -0.38, 29.26], [-2.95, 1.68, 29.18], [-4.7, 1.69, 27.32], [-4.7, 5.43, 27.29], [-2.65, -0.4, 27.4], [-2.88, 3.74, 27.39], [-4.73, 0.03, 25.57], [-2.52, 1.66, 25.57], [-2.79, -0.23, 25.44], [-6.68, -0.21, 25.44], [-0.85, 7.06, 25.31], [-3.07, 5.41, 25.3], [-4.8, 5.36, 23.59], [-4.77, 1.57, 23.53], [-6.41, -0.37, 23.51], [-2.96, -0.11, 23.47], [-0.84, 0.3, 21.45], [-2.19, 5.41, 21.25], [-2.81, 3.56, 21.47], [-2.89, -0.29, 21.47], [-4.82, -0.85, 21.25], [-3.08, 1.65, 21.23]], "relaxed_positions_A": [[-17.32, 0.01, 6.91], [-15.15, 1.25, 8.41], [-17.31, 2.5, 10.73], [-15.15, 3.75, 12.22], [-15.15, 1.25, 14.48], [-17.28, 2.49, 16.07], [-17.79, 0.15, 18.32], [-15.81, 1.5, 20.13], [-12.99, 0.01, 6.91], [-10.82, 1.25, 8.41], [-12.98, 2.5, 10.73], [-10.82, 3.75, 12.22], [-10.82, 1.25, 14.48], [-12.98, 2.47, 15.97], [-13.53, 0.23, 18.21], [-11.08, 1.28, 19.31], [-15.15, 3.75, 6.91], [-12.99, -2.49, 8.41], [-15.15, -1.25, 10.73], [-12.99, 0.0, 12.22], [-12.99, -2.5, 14.48], [-15.14, -1.29, 16.01], [-14.78, 3.52, 18.15], [-12.91, -2.22, 19.84], [-8.66, 0.01, 6.91], [-6.49, 1.25, 8.41], [-8.65, 2.5, 10.73], [-6.49, 3.75, 12.22], [-6.49, 1.25, 14.48], [-8.67, 2.51, 16.05], [-8.68, -0.05, 18.31], [-6.31, 1.29, 19.43], [-10.82, 3.75, 6.91], [-8.66, 5.0, 8.41], [-10.82, -1.25, 10.73], [-8.66, 0.0, 12.22], [-8.66, 5.0, 14.48], [-10.83, -1.22, 16.01], [-10.86, 3.88, 18.14], [-8.72, 4.85, 19.9], [-4.33, 0.01, 6.91], [-2.16, 1.25, 8.41], [-4.32, 2.5, 10.73], [-2.16, 3.75, 12.22], [-2.16, 1.25, 14.48], [-4.34, 2.45, 15.99], [-3.94, 0.18, 18.18], [-1.51, 1.55, 19.96], [-6.49, 3.75, 6.91], [-4.33, 5.0, 8.41], [-6.49, -1.25, 10.73], [-4.33, 0.0, 12.22], [-4.33, 5.0, 14.48], [-6.46, -1.23, 16.02], [-6.59, 3.85, 18.11], [-4.69, 5.28, 19.82], [-19.48, -3.74, 6.91], [-17.32, -2.49, 8.41], [-19.48, -1.25, 10.73], [-17.32, 0.0, 12.22], [-17.32, -2.5, 14.48], [0.0, 2.47, 16.05], [-19.07, 3.73, 18.29], [-16.72, -2.3, 19.59], [-2.16, 3.75, 6.91], [-19.48, 1.25, 8.41], [-2.16, 6.25, 10.73], [0.0, 7.5, 12.22], [-19.48, 1.25, 14.48], [-2.17, 6.2, 16.03], [-2.67, 3.74, 18.18], [-0.72, 5.1, 19.9], [-12.49, -1.94, 31.11], [-12.29, 1.72, 31.11], [-14.34, -0.45, 31.55], [-10.71, -0.02, 31.52], [-8.57, 0.03, 29.53], [-10.31, 5.44, 29.65], [-14.43, -0.16, 29.4], [-10.51, -0.19, 29.41], [-12.48, -0.36, 29.31], [-10.73, 1.7, 29.23], [-12.48, 1.7, 27.37], [-12.49, -2.05, 27.35], [-10.44, -0.38, 27.45], [-10.66, 3.75, 27.44], [-12.54, 0.03, 25.62], [-10.32, 1.67, 25.64], [-10.59, -0.21, 25.48], [-14.47, -0.2, 25.49], [-8.63, -0.44, 25.32], [-10.84, 5.41, 25.31], [-12.57, -2.13, 23.63], [-12.61, 1.59, 23.56], [-14.33, -0.45, 23.53], [-10.89, -0.08, 23.54], [-8.68, -0.04, 21.96], [-10.1, 5.31, 21.33], [-10.67, 3.45, 21.46], [-10.56, -0.34, 21.54], [-12.5, -0.83, 21.27], [-11.08, 1.58, 21.26], [-0.8, 1.81, 31.11], [-0.6, 5.47, 31.11], [-2.65, 3.3, 31.55], [-18.5, -0.02, 31.52], [-16.36, 0.03, 29.53], [-18.1, -2.05, 29.65], [-2.74, 3.59, 29.4], [-18.31, -0.19, 29.41], [-0.79, 3.39, 29.31], [-18.52, 1.7, 29.23], [-0.79, 5.45, 27.37], [-0.8, 1.7, 27.35], [-18.23, -0.38, 27.45], [-18.46, 3.75, 27.44], [-0.84, 3.79, 25.59], [-18.12, 1.67, 25.62], [-18.38, -0.21, 25.48], [-2.79, 3.55, 25.47], [-16.43, -0.43, 25.36], [-18.65, -2.08, 25.32], [-0.92, 1.65, 23.65], [-0.87, 5.37, 23.61], [-2.62, 3.43, 23.48], [-18.55, -0.13, 23.49], [-16.41, 0.19, 21.6], [-17.74, -2.14, 21.31], [-18.43, 3.52, 21.43], [-18.3, -0.26, 21.47], [-0.75, 3.14, 21.01], [-18.92, 1.63, 21.39], [-16.38, 1.81, 31.11], [-16.19, -2.03, 31.11], [-18.24, 3.3, 31.55], [-14.61, 3.73, 31.52], [-12.47, 3.78, 29.53], [-14.2, 1.7, 29.65], [-18.32, 3.59, 29.4], [-14.41, 3.56, 29.41], [-16.38, 3.39, 29.31], [-14.62, -2.05, 29.23], [-16.38, -2.05, 27.37], [-16.38, 1.7, 27.35], [-14.33, 3.37, 27.45], [-14.56, 0.0, 27.44], [-16.43, 3.78, 25.58], [-14.24, -2.08, 25.7], [-14.48, 3.55, 25.48], [-18.38, 3.56, 25.48], [-12.53, 3.29, 25.34], [-14.74, 1.68, 25.24], [-16.51, 1.7, 23.63], [-16.47, -2.08, 23.62], [-18.26, 3.45, 23.49], [-14.65, 3.81, 23.51], [-12.61, 3.98, 21.36], [-14.3, 1.66, 21.57], [-14.42, -0.31, 21.55], [-14.54, 3.58, 21.52], [-16.5, 3.03, 21.25], [-14.89, -2.09, 20.84], [-8.59, 1.81, 31.11], [-8.4, 5.47, 31.11], [-10.44, 3.3, 31.55], [-6.81, 3.73, 31.52], [-4.67, 3.78, 29.53], [-6.41, 1.7, 29.65], [-10.53, 3.59, 29.4], [-6.62, 3.56, 29.41], [-8.58, 3.39, 29.31], [-6.83, 5.45, 29.23], [-8.59, 5.45, 27.37], [-8.59, 1.7, 27.35], [-6.54, 3.37, 27.45], [-6.77, 0.0, 27.44], [-8.63, 3.79, 25.6], [-6.41, 5.41, 25.66], [-6.69, 3.53, 25.47], [-10.58, 3.54, 25.47], [-4.73, 3.26, 25.32], [-6.96, 1.66, 25.26], [-8.73, 1.66, 23.57], [-8.66, 5.42, 23.55], [-10.51, 3.38, 23.48], [-6.82, 3.71, 23.49], [-4.8, 3.99, 21.36], [-6.28, 1.6, 21.41], [-6.79, -0.33, 21.55], [-6.73, 3.48, 21.48], [-8.67, 3.16, 21.02], [-7.24, 5.33, 21.19], [-4.69, 5.56, 31.11], [-4.5, 1.72, 31.11], [-6.54, -0.45, 31.55], [-2.92, -0.02, 31.52], [-0.78, 0.03, 29.53], [-2.51, 5.44, 29.65], [-6.63, -0.16, 29.4], [-2.72, -0.19, 29.41], [-4.69, -0.36, 29.31], [-2.93, 1.7, 29.23], [-4.69, 1.7, 27.37], [-4.69, 5.45, 27.35], [-2.64, -0.38, 27.45], [-2.87, 3.75, 27.44], [-4.72, 0.05, 25.61], [-2.51, 1.67, 25.62], [-2.79, -0.22, 25.48], [-6.67, -0.2, 25.48], [-0.84, 7.06, 25.36], [-3.07, 5.41, 25.31], [-4.81, 5.35, 23.63], [-4.76, 1.56, 23.57], [-6.42, -0.38, 23.54], [-2.94, -0.09, 23.51], [-0.84, 0.33, 21.46], [-2.21, 5.39, 21.32], [-2.86, 3.56, 21.51], [-2.87, -0.28, 21.49], [-4.81, -0.82, 21.29], [-3.07, 1.67, 21.23]], "largest_force_eV_per_A": 0.079}, "notes_on_the_results": {"warnings": ["Sb has few states at its Fermi level, which its faces, strain or doping can therefore move, and it's calculated without spin–orbit coupling."]}, "run_times": ["structure search with the learned potential PET-MAD and D3 (222 atoms): 521 s on 16 vCPUs (AMD EPYC).", "r²SCAN+rVV10 relaxation of a slab in our DFT code, 5 runs (72 to 222 atoms): 128 to 2,083 s each on 16 vCPUs (Intel Xeon).", "r²SCAN+rVV10 single point of a slab in our DFT code, 4 runs (150 to 222 atoms): 218 to 1,741 s each on 60 vCPUs (AMD EPYC, Intel Xeon).", "r²SCAN+rVV10 single point of a slab in our DFT code (72 atoms): 427 s on 16 vCPUs (Intel Xeon)."]}